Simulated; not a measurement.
{"formula": "(NH4)2Ni(H2P2O7)2·2H2O", "space_group": "P-1", "property": "effective masses", "method": {"name": "r²SCAN+U+rVV10 without spin–orbit coupling or phonons, as the bare bands' conductivity masses, averaged over each edge's carriers at 300 K", "program": "The DFT code and BoltzTraP2 26.3.1"}, "notes": ["A carrier's mass is the harmonic mean over directions.", "The distance to the next band is the least at one k-point, among the states within 0.1 eV of the edge.", "A density-of-states mass is that of one band with both spins which would hold as many carriers.", "The moments are held in their order, which a real crystal may have lost at 300 K. Another order, even of nearly the same energy, can halve or double a heavy mass.", "Values are capped at 50 mₑ. A heavier mass is only rough, and the interpolation's noise can make it far too light.", "These masses can depend strongly on the U, and with the same U two codes differed by a quarter in one of our tests. Real carriers in such a crystal may hop as small polarons, which are left out.", "Coordinates of k are in the reciprocal axes of the conventional cell.", "The remaining notes are on the crystal's structure and ground state.", "In our tests on oxides of divalent Mn or Ni, the gap in r²SCAN with a U was mostly too narrow, by up to 1.8 eV.", "r²SCAN+U+rVV10 can choose the wrong magnetic order, or give one to a crystal that really has none."], "caution": "Some of these results are doubtful; see the notes after them.", "values": {"electron_mass_mₑ": 43, "electron_masses_by_direction_mₑ": {"at 4° from a": 17, "at 18° from the normal to the ab plane": "over 50", "at 8° from the normal to the ac plane": "over 50"}, "electron_density_of_states_mass_mₑ": 11, "effective_density_of_conduction_states_at_300_K_per_cm3": 9.5e+20, "conduction_bottom_at": "zone-boundary point k = (0.5, 0, 0.5)", "distance_to_the_next_conduction_band_of_its_spin_eV": 0.12, "distance_to_the_conduction_bottom_of_the_other_spin_eV": 0.57, "hole_mass_mₑ": 22, "hole_masses_by_direction_mₑ": {"at 7° from b": 10, "at 16° from the normal to the ab plane": 32, "at 6° from the normal to the bc plane": "over 50"}, "hole_density_of_states_mass_mₑ": 9.6, "effective_density_of_valence_states_at_300_K_per_cm3": 7.5e+20, "valence_top_at": "Γ", "distance_to_the_next_valence_band_of_its_spin_eV": 0.19, "distance_to_the_valence_top_of_the_other_spin_eV": 0.06}, "structure": {"cell": {"a": 6.944, "b": 7.146, "c": 7.697, "alpha": 80.06, "beta": 68.91, "gamma": 87.64}, "sites": [["N", "2i", 0.4232, 0.7896, 0.1945], ["H", "2i", 0.1035, 0.2058, 0.6652], ["H", "2i", 0.123, 0.3402, 0.8029], ["H", "2i", 0.2493, 0.4756, 0.0424], ["H", "2i", 0.3215, 0.8921, 0.173], ["H", "2i", 0.3675, 0.6584, 0.1956], ["H", "2i", 0.4389, 0.79, 0.3225], ["H", "2i", 0.4031, 0.2165, 0.4385], ["H", "2i", 0.4348, 0.1827, 0.9114], ["Ni", "1a", 0, 0, 0], ["P", "2i", 0.1445, 0.2325, 0.2719], ["P", "2i", 0.2709, 0.7157, 0.7355], ["O", "2i", 0.0439, 0.2335, 0.7941], ["O", "2i", 0.097, 0.7301, 0.6403], ["O", "2i", 0.1829, 0.1096, 0.1215], ["O", "2i", 0.2078, 0.1528, 0.436], ["O", "2i", 0.2473, 0.5189, 0.8514], ["O", "2i", 0.2554, 0.4298, 0.176], ["O", "2i", 0.2616, 0.8786, 0.8372], ["O", "2i", 0.4659, 0.7321, 0.5506]], "relaxed_in": "r²SCAN+U+rVV10 (U = 2.4 eV on Ni)", "starting_structure": "a measured one from the Crystallography Open Database"}, "ground_state": {"method": "r²SCAN+U+rVV10", "program": "dft", "energy_above_hull_meV_per_atom": 0, "magnetic_order": "ferromagnetic", "kind_of_order_is_decided_in_this_method": false}, "notes_on_the_results": {"notes": ["Electrons, whose edge lies at the zone-boundary point k = (0.5, 0, 0.5): 16.8 mₑ at 4° from a, 110 at 18° from the normal to the ab plane and 1000 at 8° from the normal to the ac plane, with a harmonic mean of 42.9. Their density-of-states mass, that of one band with both spins which would hold as many carriers as all their valleys do, is 11.3 mₑ. At the edge's own wavevector, the next band of its spin lies 0.26 eV higher. Among the states within 0.1 eV of the edge, that vertical distance falls to about 0.12 eV. The other spin's edge lies about 0.57 eV higher.", "Holes, whose edge lies at Γ: 10.3 mₑ at 7° from b, 32.5 at 16° from the normal to the ab plane and 170 at 6° from the normal to the bc plane, with a harmonic mean of 22.4. Their density-of-states mass, that of one band with both spins which would hold as many carriers as all their valleys do, is 9.63 mₑ. At the edge's own wavevector, the next band of its spin lies 0.23 eV lower. Among the states within 0.1 eV of the edge, that vertical distance falls to about 0.19 eV. The other spin's edge lies about 0.06 eV lower.", "The remaining notes are on the crystal's structure and ground state.", "Its volume ends 6% smaller than in the measured structure from which it began. The calculation leaves out thermal and zero-point expansion.", "The magnetic order is undecided, since the lowest states are too close to rank with confidence.", "The gap depends on the order: in r²SCAN+U+rVV10 and on the same k-points, another state, with opposed spins and no net moment, has a gap that is 0.06 eV wider."], "on_the_method": {"known_error": "We have no test on magnets or on crystals of molecules or on bands as narrow as its electrons' and holes', whose masses depend strongly on the functional and the U, and whose real carriers often hop as small polarons."}}, "run_times": {"this_property": ["r²SCAN+U+rVV10 single point with band energies, 4 runs (39 atoms, 120 k-points, spin-polarised): from 42 s (bands at 76 k-points) to 80 s (bands at 320 k-points) on 16 vCPUs (AMD EPYC), summing to 3.9 min.", "BoltzTraP2, band interpolation and Boltzmann transport (39 atoms, 8 bands, 146 irreducible k-points): 4 s on 4 vCPUs (Intel Xeon).", "Together these used 63 vCPU-minutes."]}}